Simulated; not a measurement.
{"formula": "CuAlO2", "space_group": "P6_3/mmc", "property": "surface energy and band edges", "of": {"face": "(1 0 -1 1)", "termination": "half a plane of Al, with O at 0.61 Å beneath it as cut"}, "method": {"name": "r²SCAN on a slab", "program": "dft", "known_error": "In our r²SCAN tests on ten faces, ionisation energies were 0.8 eV too low on average and up to 1.7 (MgO and ZnO), and seven faces' affinities 0.4 eV off on average and up to 1.2; the surface energy is untested."}, "notes": ["The band edges are the crystal's own, and leave out the face's states in the gap.", "The cut leaves half of one plane on each side, and a face that ends in a whole plane can have very different values.", "The cut breaks 15.2 Al–O (1.90 Å) and 12.2 Cu–Cu (2.84 Å) bonds per nm², for the two new faces together.", "The Cu–Cu pairs were taken for bonds by their distances alone. Here those atoms are at most weakly bonded to each other, so those pairs are better read as contacts.", "The slab is bare and stoichiometric. A learned potential (PET-OMat) chose its cut and starting positions, from which r²SCAN relaxed it, with its middle held. A reconstruction may have been missed.", "The remaining notes are on the crystal's structure and ground state.", "r²SCAN puts Cu's and Ag's filled d levels too high, so such a compound's gap is typically 0.8 to 1.5 eV too narrow, and can close."], "values": {"surface_energy_J_per_m2": 1.77, "ionisation_energy_eV": 4.1, "electron_affinity_eV": 1.84, "gap_at_face_eV": 0.88, "filled_surface_states_above_valence_top_eV": 0.2, "empty_surface_states_below_conduction_bottom_eV": 1.19, "tensile_surface_stress_averaged_over_directions_N_per_m": -0.1, "outer_atoms_move_out_from_slab_middle_A": {"Al": -0.47}}, "structure": {"cell": {"a": 2.845, "c": 11.295}, "sites": [["Cu", "2c", "1/3", "2/3", 0.25], ["Al", "2a", 0, 0, 0], ["O", "4f", "1/3", "2/3", 0.0853]], "relaxed_in": "r²SCAN", "starting_structure": "a measured one from the Crystallography Open Database", "slab": {"atoms": 128, "thickness_A": 19.3, "surface_cell": {"a": 5.69, "b": 11.65, "gamma": 83.0}}}, "ground_state": {"method": "r²SCAN", "program": "dft", "energy_above_hull_meV_per_atom": 0, "magnetic_order": "none"}, "notes_on_the_results": {"notes": ["A calculation of the band edges in HSE06 failed."]}, "run_times": {"this_property": ["The learned potential PET-OMat, first guess at the structure, which DFT may not use (8 atoms): 7 s on 4 vCPUs (AMD EPYC).", "The learned potential PET-OMat, screening and relaxations of candidate slabs, 3 runs (at most 128 atoms): from 50 s (1 face) to 3.9 min (13 faces) on 16 vCPUs (Intel Xeon), summing to 6.3 min.", "r²SCAN relaxation in a fixed cell, 6 runs (cell with vacuum): from 14 s (40 atoms, 12 k-points, 4 steps) to 83 s (128 atoms, 8 k-points, 4 steps) on 16 vCPUs (AMD EPYC), summing to 4.6 min.", "r²SCAN single point, 5 runs: from 6 s (8 atoms, 160 k-points) to 31 s (40 atoms, 16 k-points, cell with vacuum) on 4 vCPUs (AMD EPYC), summing to 90 s.", "r²SCAN single point, 7 runs (cell with vacuum): from 19 s (80 atoms, 6 k-points) to 74 s (128 atoms, 15 k-points) on 16 vCPUs, summing to 4.3 min.", "r²SCAN single point with band energies, 3 runs (cell with vacuum): from 51 s (64 atoms, 16 k-points, bands at 27 k-points) to 1.8 min (136 atoms, 6 k-points, bands at 14 k-points) on 16 vCPUs (AMD EPYC), summing to 4.2 min.", "r²SCAN single point with band energies (8 atoms, 128 k-points, bands at 1 k-point): 5 s on 4 vCPUs (AMD EPYC).", "HSE06 single point with band energies (8 atoms, 128 k-points, bands at 4 k-points): 13 s on 16 vCPUs (Intel Xeon).", "HSE06 single point, 2 runs (cell with vacuum): 6.8 min (40 atoms, 10 k-points) and 89 min (88 atoms, 4 k-points) on 16 vCPUs.", "HSE06 single point, unfinished (80 atoms, 6 k-points, cell with vacuum): 5.0 h on 16 vCPUs (AMD EPYC).", "Together these used 111 vCPU-hours.", "These runs were for 3 cuts of its faces together."]}}